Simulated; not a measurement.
{"formula": "PdTiSe4", "space_group": "P2/m", "property": "relaxed structure and formation energy", "method": {"name": "r²SCAN+rVV10", "program": "dft", "known_error": "On layered crystals in our tests, it missed measured formation enthalpies by 0.08 eV per atom and volumes by 1.9% on average. Its competing phases and elements may have used any of our builds. Put on one zero, their energies agreed within 0.13 meV per atom in nine of ten, but about one magnetic run in fifty ended in another state."}, "notes": ["A learned potential took the relaxation's first steps, and DFT finished it. No distortion of lower symmetry was looked for, except any that an order of spins or orbitals brings, so the crystal may be unstable against one.", "The hull is built from a list of measured and predicted phases of these elements, in the same method. Most of those were relaxed by a learned potential and then loosely by DFT, which in a few left the potential's cell as it was.", "In our tests the cohesive energies of 22 transition metals missed by 0.4 eV per atom on average, and a compound carries its elements' errors in proportion.", "The states at the Fermi level are averaged over about 0.1 eV.", "A label such as Se1 counts that element's sites, in the structure's order.", "The formation energy is relative to fcc Pd (ferromagnetic in r²SCAN+rVV10, unlike the real metal; the moments lower that metal by about 10 meV per Pd atom), ω-Ti (lower in r²SCAN+rVV10 than its usual form) and trigonal Se.", "Our list of phases has no other structure of this formula, so none was compared."], "values": {"formation_energy_eV_per_atom": -0.749, "energy_above_hull_meV_per_atom": 65, "cohesive_energy_eV_per_atom": 4.11, "band_gap_eV": 0.0, "states_at_fermi_level_per_eV_per_atom": 0.26, "unenhanced_sommerfeld_coefficient_mJ_per_K2_per_mol_of_atoms": 0.6, "density_g_per_cm3": 5.99, "volume_Å3_per_atom": 21.71, "magnetic_order": "none", "dimensions_of_bonding": 2, "is_polar": false, "nearest_neighbours_Å": {"Pd–Se": 2.52, "Ti–Se": 2.54}, "neighbours": {"Pd": "6 Se (4 at 2.52 and 2 at 2.55 Å) [PdSe₆ octahedron]", "Ti": "6 Se (2 at 2.54 and 4 at 2.56 Å) [TiSe₆ octahedron]", "Se1": "1 Pd at 2.55 Å and 2 Ti at 2.56 Å", "Se2": "2 Pd at 2.52 Å and 1 Ti at 2.54 Å"}, "shortest_distances_of_other_pairs_Å": {"Pd–Ti": 3.55, "Pd–Pd": 3.63, "Ti–Ti": 3.63}, "lowest_mixture_of_other_formulas": [{"formula": "PdSe2", "space_group": "P-3m1", "share_of_atoms": 0.5, "formation_energy_eV_per_atom": -0.323, "structure_is_by_analogy": true}, {"formula": "TiSe2", "space_group": "P-3m1", "share_of_atoms": 0.5, "formation_energy_eV_per_atom": -1.304, "structure_is_from": "the Materials Project"}], "energy_above_that_mixture_meV_per_atom": 65}, "structure": {"cell": {"a": 6.114, "b": 3.628, "c": 5.873, "beta": 90.91}, "sites": [["Pd", "1a", 0, 0, 0], ["Ti", "1e", 0.5, 0.5, 0], ["Se", "2m", 0.3326, 0, 0.7428], ["Se", "2n", 0.1633, 0.5, 0.2468]], "relaxed_in": "r²SCAN+rVV10", "before_relaxation": {"source": "a calculated one from the Alexandria database", "space_group": "P2/m", "cell": {"a": 6.1, "b": 3.634, "c": 6.423, "beta": 90.26}, "sites": [["Pd", "1a", 0, 0, 0], ["Ti", "1e", 0.5, 0.5, 0], ["Se", "2m", 0.3365, 0, 0.7604], ["Se", "2n", 0.1616, 0.5, 0.2321]]}}, "notes_on_the_results": {"notes": ["Through its 6 Se, Pd shares edges with 2 Pd and 4 Ti. Through its 6 Se, Ti shares edges with 4 Pd and 2 Ti.", "The strongest bonds, judged by their lengths, form layers, and the shortest contact between those is Se–Se at 3.54 Å.", "The PdSe₂ in the mixture lies 9 meV per atom below a measured form, which is in space group Pbca (COD 1539273).", "No lower state came from starting with parallel or opposed spins.", "It has no gap, as the valence and conduction bands overlap, by at least 0.34 eV."]}, "run_times": {"relaxation_and_ground_state": ["The learned potential PET-MAD, first guess at the structure, which DFT may not use (6 atoms): 12 s on 4 vCPUs (AMD EPYC).", "r²SCAN+rVV10 single point, 8 runs (6 atoms): from 8 s (250 k-points, light settings) to 19 s (240 k-points, spin-polarised, light settings) on 4 vCPUs (AMD EPYC), summing to 1.8 min.", "r²SCAN+rVV10 single point, 4 runs (12 atoms, spin-polarised, light settings): from 11 s (5×5×5 k-mesh) to 13 s (120 k-points) on 16 vCPUs (AMD EPYC), summing to 48 s.", "r²SCAN+rVV10 relaxation, 2 runs (6 atoms): 17 s (280 k-points, 8 steps) and 19 s (648 k-points, 6 steps) on 16 vCPUs (AMD EPYC).", "r²SCAN+rVV10 single point with band energies, 2 runs (6 atoms, 350 k-points): 9 s (bands at 430 k-points) and 20 s (bands at 1,534 k-points) on 16 vCPUs (AMD EPYC).", "r²SCAN+rVV10 single point with band energies (6 atoms, 350 k-points, bands at 10 k-points): 13 s on 4 vCPUs (AMD EPYC).", "Together these used 39 vCPU-minutes."]}}